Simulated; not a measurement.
{"formula": "La6NiGe2S14", "space_group": "P3", "property": "electric field gradients and quadrupole couplings", "method": {"name": "r²SCAN", "program": "our DFT code", "known_error": "In our tests on 74 crystals, none a known magnet or with a U, 83 quadrupole couplings lay typically 10% from the measured ones, but small ones can be far off, and in four salts with nearly degenerate d orbitals Fe's Mössbauer splittings were mostly 1.6 to 3 times too large."}, "notes": ["The gradients are for atoms at rest. Vzz is the tensor's principal value of largest size. A coupling is the size of eQVzz/h, for the isotope's tabulated quadrupole moment Q (Stone, IAEA, INDC(NDS)-0833, 2021). A site's number counts its element's sites in the structure's order.", "The gradient at Ni is less sure than the known error says. In our repeats of gradients over 0.3 × 10²¹ V/m² that passed our other checks, our DFT code's and VASP's sizes differed by over a quarter at 17 of 48 sites of Ni and 12 of 44 of Ir, against 4% of all others.", "The gradients are those of the magnetic state, whose order, uneven filling of the orbitals or slight distortion can give a site a gradient or an asymmetry that the structure's symmetry forbids. Where it makes a site's atoms differ, the largest is given. An NQR line leaves out the hyperfine field of that order, which would split it.", "The remaining notes are on the crystal's structure and ground state.", "r²SCAN can choose the wrong magnetic order, or give one to a crystal that really has none."], "caution": "Some of these results are doubtful; see the notes after them.", "structure": {"cell": {"a": 10.337, "c": 5.851}, "sites": [["La", "3d", 0.1253, 0.3553, 0], ["La", "3d", 0.3545, 0.2277, 0.5008], ["Ni", "1a", 0, 0, 0.2329], ["Ge", "1b", "1/3", "2/3", 0.5802], ["Ge", "1c", "2/3", "1/3", 0.0862], ["S", "1b", "1/3", "2/3", 0.2082], ["S", "1c", "2/3", "1/3", 0.7137], ["S", "3d", 0.0857, 0.2374, 0.4669], ["S", "3d", 0.1074, 0.5869, 0.7278], ["S", "3d", 0.2378, 0.155, 0.0029], ["S", "3d", 0.5226, 0.1071, 0.2328]], "relaxed_in": "r²SCAN", "starting_structure": "a guess, made by putting other elements into another crystal's structure, and relaxing or resizing it with learned potentials"}, "values": {"sites": {"La1": {"Vzz_1e21_V_per_m2": -10.1, "asymmetry": 0.95, "Vzz_axis": "at 47° to its shortest bond (to S)", "isotope": "139La", "quadrupole_coupling_size_MHz": 50.5, "highest_NQR_line_MHz": 9.77}, "La2": {"Vzz_1e21_V_per_m2": 8.5, "asymmetry": 0.91, "Vzz_axis": "at 58° to its shortest bond (to S)", "isotope": "139La", "quadrupole_coupling_size_MHz": 42.4, "highest_NQR_line_MHz": 8.26}, "Ni": {"Vzz_1e21_V_per_m2": 0.65, "asymmetry": 0.0, "isotope": "61Ni", "quadrupole_coupling_size_MHz": 2.55, "highest_NQR_line_MHz": 1.28}, "Ge1": {"Vzz_1e21_V_per_m2": -2.62, "asymmetry": 0.0, "isotope": "73Ge", "quadrupole_coupling_size_MHz": 12.4, "highest_NQR_line_MHz": 2.07}, "Ge2": {"Vzz_1e21_V_per_m2": -2.14, "asymmetry": 0.0, "isotope": "73Ge", "quadrupole_coupling_size_MHz": 10.1, "highest_NQR_line_MHz": 1.69}, "S1": {"Vzz_1e21_V_per_m2": 13.7, "asymmetry": 0.0, "isotope": "33S", "quadrupole_coupling_size_MHz": 23.0, "highest_NQR_line_MHz": 11.5}, "S2": {"Vzz_1e21_V_per_m2": 13.4, "asymmetry": 0.0, "isotope": "33S", "quadrupole_coupling_size_MHz": 22.5, "highest_NQR_line_MHz": 11.2}, "S3": {"Vzz_1e21_V_per_m2": 4.92, "asymmetry": 0.3, "isotope": "33S", "quadrupole_coupling_size_MHz": 8.25, "highest_NQR_line_MHz": 4.19}, "S4": {"Vzz_1e21_V_per_m2": 13.6, "asymmetry": 0.1, "isotope": "33S", "quadrupole_coupling_size_MHz": 22.8, "highest_NQR_line_MHz": 11.4}, "S5": {"Vzz_1e21_V_per_m2": 5.09, "asymmetry": 0.24, "isotope": "33S", "quadrupole_coupling_size_MHz": 8.54, "highest_NQR_line_MHz": 4.31}, "S6": {"Vzz_1e21_V_per_m2": 13.7, "asymmetry": 0.08, "isotope": "33S", "quadrupole_coupling_size_MHz": 23.0, "highest_NQR_line_MHz": 11.5}}}, "ground_state": {"method": "r²SCAN", "program": "our DFT code", "energy_above_hull_meV_per_atom": 0, "magnetic_order": "ferromagnetic", "kind_of_order_is_decided_in_this_method": false}, "notes_on_the_results": {"notes": ["Where the asymmetry is near 1, Vzz's sign and axis say little.", "The remaining notes are on the crystal's structure and ground state.", "The magnetic order is undecided, since the lowest states are too close to rank with confidence.", "The gap depends on the order: in r²SCAN and on the same k-points, another state, with opposed spins and no net moment, has a gap that is 0.11 eV wider.", "Without a U, the gap in r²SCAN of a compound with moments on an open d shell can be several times too narrow."]}, "run_times": {"this_property": ["Our DFT code, r²SCAN single point with electric field gradients (23 atoms, 128 k-points, spin-polarised): 71 s on 16 vCPUs (AMD EPYC)."]}}